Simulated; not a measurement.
{"formula": "Y3CrB7", "space_group": "Cmcm", "property": "magnetic moments under pressure", "method": {"name": "r²SCAN, from cells of slightly less and more volume with the shape and atoms relaxed, at 0 K", "program": "dft", "known_error": "In our tests of r²SCAN on three strongly magnetic metals, the net moment's fall with pressure was within 12% of the measured one in two of them, but three times too small in YFe₂, and in 29 crystals whose d ln m/d ln V was 1 or more, another meta-GGA found no magnetic order in half, and typically differed by a factor of two in the rest."}, "notes": ["The remaining notes are on the crystal's structure and ground state.", "r²SCAN can give a metal moments that are too large, or that the real one lacks, and can choose the wrong order."], "structure": {"cell": {"a": 3.456, "b": 15.829, "c": 9.361}, "sites": [["Y", "4c", 0, 0.2424, 0.25], ["Y", "8f", 0, 0.1054, 0.5602], ["Cr", "4c", 0, 0.0535, 0.25], ["B", "4c", 0, 0.4595, 0.25], ["B", "8f", 0, 0.2732, 0.5329], ["B", "8f", 0, 0.3694, 0.6512], ["B", "8f", 0, 0.4788, 0.5966]], "relaxed_in": "r²SCAN", "starting_structure": "a calculated one from the Alexandria database"}, "values": {"log_moment_slope_with_log_volume": 1.26, "hydrostatic_bulk_modulus_GPa": 165}, "ground_state": {"method": "r²SCAN", "program": "dft", "energy_above_hull_meV_per_atom": 0, "magnetic_order": "antiferromagnetic"}, "notes_on_the_results": {"notes": ["With 2% less and more volume (steps of 0.02 in ln V), and the shape and atoms relaxed, in the same magnetic order, the pressure changes by +3.43 and −3.17 GPa, which is a bulk modulus of 165 GPa. Each 1% of volume changes a by 0.34%, b by 0.35% and c by 0.30%.", "The integral of the spin density's size, which is 0.25 μB per atom, changes by −2.53% when squeezed and by +2.52% when stretched, so d ln m/d ln V is 1.26."]}, "run_times": {"this_property": ["r²SCAN relaxation in a fixed cell, 6 runs (44 atoms, 168 k-points, spin-polarised): from 1.8 min (3 steps) to 5.2 min (4 steps) on 16 vCPUs, summing to 22 min."]}}